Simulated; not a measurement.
{"formula": "Sc2Ti2Ge2N", "space_group": "I4/mmm", "property": "relaxed structure and formation energy", "method": {"name": "r²SCAN", "program": "dft", "known_error": "On alloys and other crystals with few anions or none in our tests, it missed measured formation enthalpies by 0.05 eV per atom and volumes by 1.5% on average. Its competing phases and elements may have used any of our builds. Put on one zero, their energies agreed within 0.13 meV per atom in nine of ten, but about one magnetic run in fifty ended in another state."}, "notes": ["A learned potential took the relaxation's first steps, and DFT finished it. No distortion of lower symmetry was looked for, except any that an order of spins or orbitals brings, so the crystal may be unstable against one.", "The hull is built from a list of measured and predicted phases of these elements, in the same method. Most of those were relaxed by a learned potential and then loosely by DFT, which in a few left the potential's cell as it was.", "In our tests the cohesive energies of 22 transition metals missed by 0.4 eV per atom on average, and a compound carries its elements' errors in proportion.", "The states at the Fermi level are averaged over about 0.1 eV.", "Our list of phases has no other structure of this formula, so none was compared."], "caution": "Some of these results are doubtful; see the notes after them.", "values": {"formation_energy_eV_per_atom": -1.183, "energy_above_hull_meV_per_atom": 30, "cohesive_energy_eV_per_atom": 5.46, "band_gap_eV": 0.0, "states_at_fermi_level_per_eV_per_atom": 0.74, "unenhanced_sommerfeld_coefficient_mJ_per_K2_per_mol_of_atoms": 1.75, "density_g_per_cm3": 4.98, "volume_Å3_per_atom": 16.44, "magnetic_order": "antiferromagnetic", "kind_of_order_is_decided_in_this_method": true, "net_moment_μB_per_formula_unit": 0.0, "dimensions_of_bonding": 3, "is_polar": false, "nearest_neighbours_Å": {"Ti–N": 2.01, "Sc–N": 2.32, "Ti–Ge": 2.8}, "neighbours": {"Sc": "1 N at 2.32 Å, 5 Ge (1 at 2.83 and 4 at 2.87 Å) and 4 Ti at 3.07 Å", "Ti": "2 N at 2.01 Å (180° apart), 4 Ge at 2.80 Å, 4 Ti at 2.85 Å and 4 Sc at 3.07 Å", "Ge": "4 Ti at 2.80 Å and 5 Sc (1 at 2.83 and 4 at 2.87 Å)", "N": "4 Ti at 2.01 Å and 2 Sc at 2.32 Å [NTi₄Sc₂ octahedron]"}, "shortest_distances_of_other_pairs_Å": {"Sc–Sc": 3.76, "Ge–Ge": 3.89}, "lowest_mixture_of_other_formulas": [{"formula": "Sc2Ti3Ge4", "space_group": "P2_1/c", "share_of_atoms": 0.357, "formation_energy_eV_per_atom": -0.86, "structure_is_from": "Alexandria"}, {"formula": "Ti3GeN", "space_group": "Cmcm", "share_of_atoms": 0.278, "formation_energy_eV_per_atom": -1.261, "structure_is_from": "OQMD"}, {"formula": "Sc5Ge3", "space_group": "P6_3/mcm", "share_of_atoms": 0.191, "formation_energy_eV_per_atom": -0.919, "structure_is_from": "the Materials Project"}, {"formula": "ScN", "space_group": "Fm-3m", "share_of_atoms": 0.175, "formation_energy_eV_per_atom": -2.18, "structure_is_from": "the Materials Project"}], "energy_above_that_mixture_meV_per_atom": 30}, "structure": {"cell": {"a": 4.027, "c": 14.195}, "sites": [["Sc", "4e", 0, 0, 0.1632], ["Ti", "4c", 0, 0.5, 0], ["Ge", "4e", 0, 0, 0.3629], ["N", "2a", 0, 0, 0]], "relaxed_in": "r²SCAN", "before_relaxation": {"source": "a calculated one from the Alexandria database", "space_group": "I4/mmm", "cell": {"a": 4.038, "c": 14.295}, "sites": [["Sc", "4e", 0, 0, 0.1636], ["Ti", "4c", 0, 0.5, 0], ["Ge", "4e", 0, 0, 0.3634], ["N", "2a", 0, 0, 0]]}}, "notes_on_the_results": {"notes": ["The formation energy is relative to hcp Sc (ferromagnetic in r²SCAN, unlike the real metal; the moments lower that metal by about 40 meV per Sc atom), ω-Ti (lower in r²SCAN than its usual form), diamond Ge and N₂ molecules.", "Only some starts reach its moments, and DFT often gives such a metal moments that the real one lacks, so this one's may not be real."]}, "run_times": {"relaxation_and_ground_state": ["The learned potential PET-MAD, first guess at the structure, which DFT may not use (7 atoms): 13 s on 4 vCPUs (AMD EPYC).", "r²SCAN single point, 11 runs: from 6 s (7 atoms, 392 k-points, light settings) to 22 s (14 atoms, 196 k-points, spin-polarised, light settings) on 4 vCPUs (AMD EPYC), summing to 2.4 min.", "r²SCAN single point, 4 runs (14 atoms, spin-polarised): from 14 s (200 k-points, light settings) to 33 s (400 k-points) on 16 vCPUs (AMD EPYC), summing to 88 s.", "r²SCAN relaxation, 3 runs (400 k-points, spin-polarised): from 11 s (7 atoms, 5 steps) to 38 s (14 atoms, 4 steps) on 16 vCPUs (AMD EPYC), summing to 61 s.", "r²SCAN single point with band energies (14 atoms, 400 k-points, bands at 282 k-points, spin-polarised): 57 s on 16 vCPUs (AMD EPYC).", "Together these used 65 vCPU-minutes."]}}